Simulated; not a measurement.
{"formula": "TaCl4", "space_group": "C2/m", "property": "relaxed structure and ground state", "method": {"name": "vdW-DF-cx", "program": "VASP 6.6.1", "in_general": "The crystal is relaxed with density functional theory in VASP, a plane-wave PAW code, using vdW-DF-cx, a nonlocal van der Waals functional, with spin. DFT starts from a learned potential's guess (PET-MAD or PET-OMat) where that lies near the starting structure, and from the starting structure too where the guess goes far. A few collinear magnetic orders are tried wherever a moment survives, and the relaxation keeps the starting symmetry unless such an order lowers it. All this is at 0 K, for perfectly ordered crystals, without zero-point energy, spin–orbit coupling or a Hubbard U. VASP gives the energies, forces and stresses, and our own optimiser moves the atoms and the cell, with the stress corrected for the finite cutoff."}, "values": {"volume_Å3_per_atom": 24.97, "density_g_per_cm3": 4.29, "formation_energy_eV_per_atom": -1.477, "band_gap_eV": 1.09, "least_direct_gap_eV": 1.16, "magnetic_order": "none"}, "structure": {"cell": {"a": 11.93, "b": 6.737, "c": 8.311, "beta": 131.63}, "sites": [["Ta", "4g", 0, 0.2195, 0], ["Cl", "4i", 0.2134, 0, 0.1757], ["Cl", "4i", 0.3148, 0, 0.8471], ["Cl", "8j", 0.0311, 0.2449, 0.3042]], "relaxed_in": "vdW-DF-cx", "starting_structure": "a measured one from the Crystallography Open Database", "before_relaxation": {"space_group": "C2/m", "cell": {"a": 11.898, "b": 6.775, "c": 8.145, "beta": 131.53}, "sites": [["Ta", "4g", 0, 0.2203, 0], ["Cl", "4i", 0.2129, 0, 0.1855], ["Cl", "4i", 0.3129, 0, 0.8363], ["Cl", "8j", 0.023, 0.2438, 0.3017]]}}, "measured": ["Measured at an unlisted temperature: a = 11.898 Å, b = 6.775 Å, c = 8.145 Å and β = 131.53° (Zeitschrift für Kristallographie 211, 818, 1996; COD 8103875). The relaxed volume is 1.6% larger. In the measured cell, the relaxed fractional coordinates put every atom within 0.09 Å of its measured place."], "notes_on_the_results": {"notes": ["Relaxed TaCl₄: space group C2/m, 10 atoms in the primitive cell, 24.97 Å³ per atom, 4.29 g/cm³", "Neighbours: Ta has 6 Cl (2 at 2.31, 2 at 2.42 and 2 at 2.52 Å) and 1 Ta at 2.96 Å [TaCl₆ octahedron, angles 83 to 105°]. Cl1 has 2 Ta at 2.42 Å (75° apart). Cl2 has 2 Ta at 2.52 Å (97° apart). Cl3 has 1 Ta at 2.31 Å.", "The strongest bonds, judged by their lengths, form chains, and the shortest contact between those is Cl–Cl at 3.62 Å.", "Formation energy: −1.477 eV per atom, from bcc Ta (space group Im-3m) and Cl₂ molecules.", "Magnetism: no moments. No lower state came from starting with parallel or opposed spins.", "Band gap (vdW-DF-cx): 1.09 eV, indirect, from a point near k = (0.36, 0.61, −0.26) to Γ. The least direct gap is 1.16 eV, at Γ. Here k is in the reciprocal axes of the conventional cell."]}, "run_times": {"this_calculation": ["VASP, vdW-DF-cx single point, 3 runs (10 atoms, 24 k-points, light settings): from 40 s to 63 s (spin-polarised) on 16 vCPUs, summing to 2.6 min.", "The learned potential PET-OMat, finite-difference Hessian to precondition DFT's relaxation, 2 runs (10 atoms): 9 to 10 s each on 4 vCPUs (Intel Xeon).", "VASP, vdW-DF-cx relaxation, 2 runs (10 atoms): 4.0 min (24 k-points, 5 steps) and 4.1 min (100 k-points, 3 steps) on 16 vCPUs.", "VASP, vdW-DF-cx single point with band energies (10 atoms, 45 k-points, bands at 89 k-points): 2.0 min on 16 vCPUs (Intel Xeon).", "Together these used 3.4 vCPU-hours."]}}